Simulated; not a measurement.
{"formula": "Fe4Co3", "space_group": "R3m", "property": "relaxed structure and formation energy", "method": {"name": "r²SCAN", "program": "dft", "known_error": "On magnetic metals in our tests, it missed measured formation enthalpies by 0.08 eV per atom and volumes by 2% on average. Its competing phases and elements may have used any of our builds. Put on one zero, their energies agreed within 0.13 meV per atom in nine of ten, but about one magnetic run in fifty ended in another state."}, "notes": ["A learned potential took the relaxation's first steps, and DFT finished it. No distortion of lower symmetry was looked for, except any that an order of spins or orbitals brings, so the crystal may be unstable against one.", "The hull is built from a list of measured and predicted phases of these elements, in the same method. Most of those were relaxed by a learned potential and then loosely by DFT, which in a few left the potential's cell as it was.", "In our tests the cohesive energies of 22 transition metals missed by 0.4 eV per atom on average, and a compound carries its elements' errors in proportion.", "The states at the Fermi level are averaged over about 0.1 eV.", "A label such as Fe1 counts that element's sites, in the structure's order.", "The formation energy is relative to ferromagnetic bcc Fe and ferromagnetic fcc Co (lower in r²SCAN than its usual form).", "r²SCAN puts the magnetic metals Cr, Fe and Co too low in energy beside many of their compounds, so one that has been made can seem unstable, most of all where that element is among its competing phases. In our tests, the formation energies of CoSb, Co₂P, Zr₂Co, HfCo₂, FeGe, FeSi and Cr₃Si lay about 0.1 to 0.2 eV per atom above measured ones, but those of Pt's alloys with Cr or Fe (CrPt₃, FePt, FePt₃ and Fe₃Pt) lay about as far below.", "r²SCAN can give a metal moments that are too large, or that the real one lacks, and can choose the wrong order."], "structure": {"cell": {"a": 4.007, "c": 17.184}, "sites": [["Fe", "3a", 0, 0, 0], ["Fe", "3a", 0, 0, 0.1435], ["Fe", "3a", 0, 0, 0.2867], ["Fe", "3a", 0, 0, 0.5714], ["Co", "3a", 0, 0, 0.4287], ["Co", "3a", 0, 0, 0.7142], ["Co", "3a", 0, 0, 0.8567]], "relaxed_in": "r²SCAN", "before_relaxation": {"source": "a calculated one from the Alexandria database", "space_group": "R3m", "cell": {"a": 4.02, "c": 17.207}, "sites": [["Fe", "3a", 0, 0, 0], ["Fe", "3a", 0, 0, 0.1424], ["Fe", "3a", 0, 0, 0.2858], ["Fe", "3a", 0, 0, 0.5711], ["Co", "3a", 0, 0, 0.4294], ["Co", "3a", 0, 0, 0.7127], ["Co", "3a", 0, 0, 0.8567]]}}, "values": {"formation_energy_eV_per_atom": -0.136, "energy_above_hull_meV_per_atom": 66, "cohesive_energy_eV_per_atom": 4.83, "band_gap_eV": 0.0, "states_at_fermi_level_per_eV_per_atom": 0.45, "unenhanced_sommerfeld_coefficient_mJ_per_K2_per_mol_of_atoms": 1.07, "density_g_per_cm3": 8.34, "volume_Å3_per_atom": 11.38, "magnetic_order": "ferromagnetic", "kind_of_order_is_decided_in_this_method": true, "net_moment_μB_per_formula_unit": 16.53, "dimensions_of_bonding": 3, "is_polar": true, "nearest_neighbours_Å": {"Fe–Co": 2.44, "Co–Co": 2.45, "Fe–Fe": 2.45}, "neighbours": {"Fe1": "7 Fe (3 at 2.45, 1 at 2.47 and 3 at 2.83 Å) and 7 Co (3 at 2.45, 1 at 2.46 and 3 at 2.83 Å)", "Fe2": "9 Co (3 at 2.45, 3 at 2.46 and 3 at 2.84 Å) and 5 Fe (1 at 2.46, 1 at 2.47 and 3 at 2.83 Å)", "Fe3": "7 Co (1 at 2.44, 3 at 2.82 and 3 at 2.85 Å) and 7 Fe (3 at 2.45 and 4 at 2.46 Å)", "Fe4": "5 Co (2 at 2.45 and 3 at 2.46 Å) and 9 Fe (3 at 2.46 and 6 at 2.83 Å)", "Co1": "8 Fe (5 at 2.44 to 2.46 and 3 at 2.83 Å) and 6 Co (3 at 2.45 and 3 at 2.83 Å)", "Co2": "4 Co at 2.45 Å and 10 Fe (4 at 2.45, 3 at 2.82 and 3 at 2.84 Å)", "Co3": "10 Fe (3 at 2.45, 4 at 2.46 and 3 at 2.85 Å) and 4 Co (1 at 2.45 and 3 at 2.83 Å)"}, "lowest_mixture_of_other_formulas": [{"formula": "Fe9Co7", "space_group": "Pm-3m", "share_of_atoms": 0.857, "formation_energy_eV_per_atom": -0.205, "structure_is_from": "the Materials Project"}, {"formula": "Fe5Co3", "space_group": "Im-3m", "share_of_atoms": 0.143, "formation_energy_eV_per_atom": -0.182, "structure_is_from": "the Materials Project"}], "energy_above_that_mixture_meV_per_atom": 66}, "notes_on_the_results": {"notes": ["Another structure of this formula, one from Alexandria in space group I4/mmm, lies 59 meV per atom below the crystal. That structure has a formation energy of −0.195 eV per atom and 11.5 Å³ per atom, and is listed with 7 atoms in its primitive cell. On its own mesh of k-points, that structure's gap is zero in r²SCAN."]}, "run_times": {"relaxation_and_ground_state": ["The learned potential PET-OMat, first guess at the structure, which DFT may not use (7 atoms): 14 s on 4 vCPUs (AMD EPYC).", "r²SCAN single point, 27 runs (7 atoms): from 11 s (675 k-points, light settings) to 71 s (1,323 k-points, spin-polarised) on 4 vCPUs (Intel Xeon), summing to 17 min.", "r²SCAN single point, 26 runs (spin-polarised): from 8 s (14 atoms, 392 k-points, light settings) to 68 s (28 atoms, 216 k-points, light settings) on 16 vCPUs (Intel Xeon), summing to 7.7 min.", "r²SCAN relaxation, 4 runs (spin-polarised): from 10 s (7 atoms, 500 k-points, 5 steps) to 37 s (14 atoms, 338 k-points, 6 steps) on 16 vCPUs (Intel Xeon), summing to 99 s.", "r²SCAN single point with band energies (7 atoms, 1,323 k-points, bands at 264 k-points, spin-polarised): 40 s on 16 vCPUs (Intel Xeon).", "Together these used 3.8 vCPU-hours."]}}